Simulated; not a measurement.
{"formula": "Co2Ni2Ir5", "space_group": "C2/m", "property": "magnetic ground state among collinear orders", "method": {"name": "r²SCAN", "program": "dft", "known_error": "On metals of V to Ni other than oxides and halides in our tests, it told rightly whether a magnet has a net moment or is an antiferromagnet in 82 of 96, made strong magnets' net moments 14% too large on average, and gave moments to 13 of 22 that have no magnetic order. Its competing phases and elements may have used any of our builds. Put on one zero, their energies agreed within 0.13 meV per atom in nine of ten, but about one magnetic run in fifty ended in another state."}, "notes": ["The moments are spins alone, and a site's is that within a sphere whose radius is about 0.4 of its atom's shortest bond.", "A label such as Ir1 counts that element's sites, in the structure's order.", "The values with spin–orbit coupling rest on a further run, with no atom moved and the spins started along c. All the others leave it out.", "Moments that are too large can reverse the polarisation's sign, as they do in iron.", "r²SCAN puts the magnetic metals Cr, Fe and Co too low in energy beside many of their compounds, so one that has been made can seem unstable, most of all where that element is among its competing phases.", "In our tests r²SCAN made most magnetic metals' net moments too large, a few by over half. A weak moment can be several times too large, and even a large one may not be real."], "caution": "Some of these results are doubtful; see the notes after them.", "structure": {"cell": {"a": 11.089, "b": 3.767, "c": 5.87, "beta": 108.59}, "sites": [["Co", "4i", 0.1051, 0, 0.6574], ["Ni", "4i", 0.4472, 0, 0.6658], ["Ir", "2a", 0, 0, 0], ["Ir", "4i", 0.2246, 0, 0.3386], ["Ir", "4i", 0.3344, 0, 0.0067]], "relaxed_in": "r²SCAN", "starting_structure": "a calculated one from the Alexandria database"}, "values": {"magnetic_order": "ferromagnetic", "kind_of_order_is_decided_in_this_method": true, "net_moment_μB_per_formula_unit": 6.97, "magnetisation_T": 0.7, "site_moments_μB": {"Co": 2.07, "Ni": 0.78, "Ir1": 0.43, "Ir2": 0.28, "Ir3": 0.32}, "spin_polarisation_at_fermi_level_percent": -15, "with_spin_orbit": {"sizes_of_spin_moments_μB": {"Co": 2.05, "Ni": 0.74, "Ir": {"from": 0.24, "to": 0.39}}, "net_spin_moment_μB_per_formula_unit": 6.67}, "without_it_on_the_same_k_points": {"sizes_of_spin_moments_μB": {"Co": 2.07, "Ni": 0.78, "Ir": {"from": 0.27, "to": 0.42}}, "net_spin_moment_μB_per_formula_unit": 6.92}, "list_of_orders": [{"order": "parallel spins", "energy_meV_per_magnetic_atom": 0}, {"order": "spins opposed in none of the Co–Co pairs at 2.47 Å, none of the Ni–Ni pairs at 2.57 Å, none at 3.72 Å, none of the Co–Co pairs at 3.77 Å and all of the Co–Ni pairs at 3.78 Å", "energy_meV_per_magnetic_atom": 19.8}, {"order": "spins opposed in none of the Co–Co pairs at 2.47 Å, none of the Ni–Ni pairs at 2.57 Å, all at 3.72 Å, none of the Co–Co pairs at 3.77 Å and all of the Co–Ni pairs at 3.78 Å", "energy_meV_per_magnetic_atom": 32}, {"order": "spins opposed in all of the Co–Co pairs at 2.47 Å, all of the Ni–Ni pairs at 2.57 Å, all at 3.72 Å, none of the Co–Co pairs at 3.77 Å and none of the Co–Ni pairs at 3.78 Å (0.2 μB on Ni)", "energy_meV_per_magnetic_atom": 97}]}, "ground_state": {"method": "r²SCAN", "program": "dft", "energy_above_hull_meV_per_atom": 67}, "notes_on_the_results": {"notes": ["By their coarse meshes of k-points, the list's energies can be several meV off.", "The polarisation is averaged over about 0.1 eV, and is negative since it favours the minority spin.", "This is the lowest state found from 27 collinear starts. The list's distances and energies, per Co or Ni atom, are from rougher runs with fewer k-points, on the structure relaxed from parallel spins. With the two compared states relaxed and with the full k-points, the best other state lies 13.7 meV per Co or Ni atom higher. The list leaves out further states, from +37 up."]}}